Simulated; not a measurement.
{"formula": "Mg2Ni2H5", "space_group": "P4/mmm", "property": "orbital make-up of the electronic states", "method": {"name": "r²SCAN, with Löwdin's projections of the states", "program": "our DFT code", "known_error": "In our tests on 61 crystals, our DFT code and VASP agreed within 0.05 eV on a centre and 1 point on a share nine times in ten, but another choice of orbitals often changes a share by 10 to 60% of itself, and typically moves a centre by 0.1 eV, or by 0.3 for an early metal's d and 0.7 for a metal's p."}, "notes": ["Our DFT code projects the states on free atoms' orbitals, made orthogonal by Löwdin's method, and our own script averages over energy, so counts and shares are approximate.", "A shell's centre is the mean energy of the middle 80% of its filled states, over all its element's atoms, and its marks are the means around their 10% and 90% points. Its count includes its share of the bonds, so a formally empty shell has one too.", "Energies are from the Fermi level, and states are counted down to −12 eV. A shell may have gaps between its marks, so its centre is a mean and needn't be a level. Weight in a distant band can pull a mark far out, and the centre too.", "Densities of states are of both spins, and are converged to about 5%, except beside narrow peaks and in dips. Those at the Fermi level are averaged over about 0.1 eV, so beside a steep edge they take in its tail.", "The rest of the states lies in shells that aren't named, such as most elements' outer s, or in no orbital, as between the atoms. Most metals' empty p shells aren't projected on, so their neighbours' counts and shares take in part of that weight."], "values": {"filled_shells": {"Ni 3d": {"electrons_per_atom": 9.1, "centre_eV": -2.61, "lower_mark_eV": -5.0, "upper_mark_eV": -1.4}, "H 1s": {"electrons_per_atom": 1.4, "centre_eV": -7.27, "lower_mark_eV": -10.0, "upper_mark_eV": -3.7}}, "states_at_the_fermi_level_per_eV_per_atom": 0.13, "mean_states_per_eV_per_atom_in_ranges_from_the_fermi_level": {"−1.5 to 0 eV": 0.21, "−0.3 to 0 eV": 0.17, "0 to 0.3 eV": 0.11, "0 to 1.5 eV": 0.11}, "shares_at_the_fermi_level_percent": {"Ni 3d": 46, "H 1s": 21, "the rest": 33}, "states_at_the_fermi_level_per_eV_per_atom_of_its_element": {"Ni 3d": 0.27, "H 1s": 0.049}}, "structure": {"cell": {"a": 3.217, "c": 6.831}, "sites": [["Mg", "1a", 0, 0, 0], ["Mg", "1b", 0, 0, 0.5], ["Ni", "2h", 0.5, 0.5, 0.2396], ["H", "1c", 0.5, 0.5, 0], ["H", "4i", 0, 0.5, 0.2844]], "relaxed_in": "r²SCAN", "starting_structure": "a calculated one from the Alexandria database"}, "ground_state": {"method": "r²SCAN", "program": "our DFT code", "energy_above_hull_meV_per_atom": 38, "magnetic_order": "none"}, "notes_on_the_results": {"notes": ["Within 1.5 eV of the Fermi level the density of states, per eV and atom and averaged over about 0.1 eV, is highest (0.31) at the lower end of that range. Within 1.5 eV of the Fermi level it is lowest (0.088) at +0.55 eV."]}, "run_times": {"this_property": ["Our DFT code, r²SCAN single point with density of states (9 atoms, 605 k-points, 4,000-point k-mesh for the density of states): 9 s on 16 vCPUs (Intel Xeon)."]}}